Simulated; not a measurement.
{"formula": "Ga2AlAsSe3", "space_group": "Cm", "property": "second-order optical susceptibility", "method": {"name": "r²SCAN perturbation theory to third order, for the electrons at low frequency with the ions held, on the structure from r²SCAN+rVV10", "program": "The DFT code, with our own scripts for the figures over directions", "known_error": "In our tests on CdTe, ZnGeP₂, GaAs and ZnO, whose gaps in r²SCAN are under 1.5 eV, the largest entries were 1.2, 1.2, 1.35 and 3.2 times those measured with infrared light (ZnO's by Zu et al., arXiv:2304.14532), and a smaller entry was far rougher."}, "notes": ["The response has local fields but no excitons, and keeps r²SCAN's own gap, which is about 0.9 eV on its k-mesh, though a mesh can miss the band edges.", "d is half of χ⁽²⁾, in Voigt's notation with x along a, y along b and z normal to both. Symmetry, and Kleinman's at low frequency, gives the entries that aren't listed, and all change sign in the inverted crystal.", "A powder's d is Kurtz and Perry's root mean square over orientations, which ignores phase matching. The largest d is a size, without its sign."], "caution": "The crystal's structure or ground state is in some doubt; see the notes after the results.", "values": {"powder_d_pm_per_V": 27.7, "largest_d_with_pump_and_harmonic_polarised_alike_pm_per_V": 42.6, "light_polarised_for_that_d": "at θ = 31° from z and φ = 180° from x", "d_pm_per_V": {"d32": -31.7, "d11": 26.1, "d13": -24.4, "d33": 16.0, "d31": 12.4, "d12": -8.83}, "refractive_indices_for_light_polarised": {"at θ = 72° from z and φ = 0° from x": 2.674, "at θ = 18° from z and φ = 180° from x": 2.705, "along b": 2.738}, "miller_ratio_pm_per_V": 0.11}, "structure": {"cell": {"a": 13.002, "b": 3.873, "c": 6.789, "beta": 99.18}, "sites": [["Ga", "2a", 0, 0, 0], ["Ga", "2a", 0.4921, 0, 0.5077], ["Al", "2a", 0.2289, 0, 0.7672], ["As", "2a", 0.4212, 0, 0.8173], ["Se", "2a", 0.1817, 0, 0.0811], ["Se", "2a", 0.681, 0, 0.548], ["Se", "2a", 0.9214, 0, 0.3102]], "relaxed_in": "r²SCAN+rVV10", "starting_structure": "a calculated one, made by putting other elements into a structure from the Materials Project or the Crystallography Open Database and relaxing it with the learned potential PET-OMat"}, "ground_state": {"method": "r²SCAN+rVV10", "program": "dft", "energy_above_hull_meV_per_atom": 28, "magnetic_order": "none"}, "notes_on_the_results": {"notes": ["Miller's ratio is the powder's d over the cube of the mean linear susceptibility. The run bounds its own numerical error at 0.12 pm/V in an entry of d.", "The remaining notes are on the crystal's structure and ground state.", "At its size, the gap in r²SCAN+rVV10 is typically 20 to 40% too narrow, by our tests, and can be under half the real one."]}, "run_times": {"this_property": ["r²SCAN DFPT Raman tensors and χ⁽²⁾ with their ground state (7 atoms, 144 k-points, 726-point k-mesh for the density and further k-points of its own for the field's response): 4.5 min on 16 vCPUs (AMD EPYC)."]}}